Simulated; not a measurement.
{"formula": "SrGaWO5", "space_group": "C2/c", "property": "electric field gradients and quadrupole couplings", "method": {"name": "r²SCAN+U (U = 3 eV on W)", "program": "dft", "known_error": "In our tests on 74 crystals, none a known magnet or with a U, 83 quadrupole couplings lay typically 10% from the measured ones, but small ones can be far off, and in four salts with nearly degenerate d orbitals Fe's Mössbauer splittings were mostly 1.6 to 3 times too large."}, "notes": ["The gradients are for atoms at rest. Vzz is the tensor's principal value of largest size. A coupling is the size of eQVzz/h, for the isotope's tabulated quadrupole moment Q (Stone, IAEA, INDC(NDS)-0833, 2021). A site's number counts its element's sites in the structure's order.", "Spin–orbit coupling is left out, which can move the gradients at and beside W. In our tests it moved some heavy elements' by next to nothing, and Bi's in Bi₂Se₃ by over half.", "We haven't compared a gradient at W with measurement, so the known error doesn't cover it.", "The gradients are those of the magnetic state, whose order, uneven filling of the orbitals or slight distortion can give a site a gradient or an asymmetry that the structure's symmetry forbids. Where it makes a site's atoms differ, the largest is given. An NQR line leaves out the hyperfine field of that order, which would split it.", "The remaining notes are on the crystal's structure and ground state.", "The gap in r²SCAN+U may be too narrow, but a U on Mo or W can also open a gap in a crystal that is really a metal.", "The magnetic orders were compared without spin–orbit coupling, which is strong on W, and can change which is lowest.", "r²SCAN+U can choose the wrong magnetic order, or give one to a crystal that really has none.", "A U can give moments to a compound with one d electron that really has none, as it does the metal SrVO₃, and VO₂, whose ions really pair."], "caution": "The crystal's structure or ground state is in some doubt; see the notes after the results.", "values": {"sites": {"Sr": {"Vzz_1e21_V_per_m2": 10.6, "asymmetry": 0.06, "isotope": "87Sr", "quadrupole_coupling_size_MHz": 78.2, "highest_NQR_line_MHz": 13.0}, "Ga": {"Vzz_1e21_V_per_m2": 3.85, "asymmetry": 0.39, "Vzz_axis": "at 89° to its shortest bond (to O)", "isotope": "69Ga", "quadrupole_coupling_size_MHz": 15.9, "highest_NQR_line_MHz": 8.16}, "W": {"Vzz_1e21_V_per_m2": -26.0, "asymmetry": 0.41}, "O1": {"Vzz_1e21_V_per_m2": 4.39, "asymmetry": 0.01, "isotope": "17O", "quadrupole_coupling_size_MHz": 2.72, "highest_NQR_line_MHz": 0.815}, "O2": {"Vzz_1e21_V_per_m2": 6.25, "asymmetry": 0.1, "isotope": "17O", "quadrupole_coupling_size_MHz": 3.87, "highest_NQR_line_MHz": 1.16}, "O3": {"Vzz_1e21_V_per_m2": 5.82, "asymmetry": 0.13, "isotope": "17O", "quadrupole_coupling_size_MHz": 3.6, "highest_NQR_line_MHz": 1.08}}}, "structure": {"cell": {"a": 6.904, "b": 9.228, "c": 7.52, "beta": 114.71}, "sites": [["Sr", "4e", 0, 0.3258, 0.25], ["Ga", "4e", 0, 0.6898, 0.25], ["W", "4a", 0, 0, 0], ["O", "4e", 0, 0.0573, 0.25], ["O", "8f", 0.0937, 0.2046, 0.5949], ["O", "8f", 0.2046, 0.4408, 0.9053]], "relaxed_in": "r²SCAN+U (U = 3 eV on W)", "starting_structure": "a calculated one from the Alexandria database"}, "ground_state": {"method": "r²SCAN+U", "program": "dft", "energy_above_hull_meV_per_atom": 64, "magnetic_order": "antiferromagnetic"}, "notes_on_the_results": {"notes": ["By Löwdin's projections, Ga's p orbital along the axis of Vzz holds 0.42 electrons, and the two across it 0.44 each on average. These counts move charge from anions to cations, so they compare only between sites with like neighbours, and to about 0.03 electron. In our tests an imbalance of under 0.2 electron followed the gradient poorly.", "The remaining notes are on the crystal's structure and ground state.", "The lowest calculated mixture of competing phases rests on the fitted energy of W, with which that metal's compounds are usually off by 0.1 eV for each of its atoms, and seldom by over 0.3. Alloys and other metal-rich compounds of W are left out in r²SCAN+U, and one of them might lower the mixture.", "The electrons with a U may settle in several states, and this is the lowest that a search found in this cell."]}, "run_times": {"this_property": ["r²SCAN+U single point with electric field gradients (32 atoms, 90 k-points, spin-polarised): 65 s on 16 vCPUs (AMD EPYC).", "r²SCAN+U single point (32 atoms, 90 k-points, spin-polarised): 81 s on 16 vCPUs (AMD EPYC).", "Together these used 39 vCPU-minutes."]}}